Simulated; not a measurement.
{"formula": "SrNi2IrGa4", "space_group": "R-3m", "property": "Bader charges", "method": {"name": "r²SCAN, with Bader's analysis of the density", "program": "our DFT code", "known_error": "In our tests on over 100 crystals, our DFT code's and VASP's mean charges of an element differed by 0.01 e in the median, and by about 0.3 e at most, in perchlorates, where our DFT code's match a calculation with all the electrons."}, "notes": ["Sites are numbered by element in the order of the structure's list, and are given only where an element's atoms differ by 0.05 e or more.", "A Bader charge is not an oxidation state: in a salt it's usually smaller, and in an alloy it also counts how the atoms share the space.", "Our own script averages the atoms' charges, and gives any maximum of the density on a bond between two like atoms of a non-metal or metalloid to those atoms.", "Electrons between the atoms, as in an electride, count as an atom's unless the density has a maximum there.", "The values leave out spin–orbit coupling."], "values": {"mean_charges_e": {"Sr": 1.34, "Ni": -0.36, "Ir": -1.13, "Ga": 0.12}, "charges_of_unlike_sites_e": {"Ga1": 0.52, "Ga2": -0.27}, "mean_basin_volumes_Å3": {"Sr": 20.6, "Ni": 14.7, "Ir": 18.4, "Ga": 17.4}}, "structure": {"cell": {"a": 4.094, "c": 28.516}, "sites": [["Sr", "3a", 0, 0, 0], ["Ni", "6c", 0, 0, 0.2232], ["Ir", "3b", 0, 0, 0.5], ["Ga", "6c", 0, 0, 0.1311], ["Ga", "6c", 0, 0, 0.409]], "relaxed_in": "r²SCAN", "starting_structure": "a calculated one from the Alexandria database"}, "ground_state": {"method": "r²SCAN", "program": "our DFT code", "energy_above_hull_meV_per_atom": 101, "magnetic_order": "none"}, "run_times": {"this_property": ["Our DFT code, r²SCAN single point with Bader charges (8 atoms, 722 k-points): 35 s on 4 vCPUs (Intel Xeon)."]}}